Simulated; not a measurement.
{"formula": "BaIn2P2", "space_group": "P2_1/m", "property": "Seebeck coefficient against doping and temperature", "of": {"carriers": "holes"}, "method": {"name": "Boltzmann equation at a constant relaxation time, on HSE06's bands with spin–orbit coupling, as our own script fitted them to its levels and r²SCAN's", "program": "The DFT code and BoltzTraP2 26.3.1", "known_error": "In our tests on 16 doped crystals with gaps under 1 eV in r²SCAN, it missed 66 measured coefficients by 20 μV/K in the median, and nine in ten by under 70. Our checks add no k-points between the lines that a note describes, so a value can occasionally be off by several times what they show, above all where many bands cross near an edge, as in a supercell."}, "notes": ["Each mass is that of one parabolic band with as many holes and the same conductivity or Seebeck coefficient. Those are of the holes alone, and count the undoped crystal's own among them.", "The values without an axis are for grains of all orientations side by side. In so low a symmetry the axes are the conductivity's principal ones, which are found anew at each doping and temperature.", "While one sign of carrier conducts, the coefficient depends on how the relaxation time changes with energy, and not on its length. The second set of values has scattering in proportion to the density of states, which in doped crystals missed measurements by more, nearly always falling short, and sometimes had the wrong sign.", "The highest power factor is sought among the dopings of 10¹⁷ to 10²¹ per cm³ that give the coefficient the carriers' own sign, and leave the Fermi level within 0.5 eV of the gap.", "Doping only moves the Fermi level in the static crystal's bands, which is crude at 10²¹ per cm³. Phonon drag and polarons are left out, and whether the crystal can be so doped or so heated isn't calculated."], "caution": "Some of these results are doubtful; see the notes after them.", "structure": {"cell": {"a": 10.015, "b": 4.187, "c": 13.033, "beta": 95.31}, "sites": [["Ba", "2e", 0.0525, 0.25, 0.344], ["Ba", "2e", 0.66, 0.25, 0.9106], ["In", "2e", 0.0525, 0.25, 0.9041], ["In", "2e", 0.2724, 0.25, 0.7828], ["In", "2e", 0.4541, 0.25, 0.3365], ["In", "2e", 0.6872, 0.25, 0.467], ["P", "2e", 0.1079, 0.25, 0.1053], ["P", "2e", 0.1755, 0.25, 0.5888], ["P", "2e", 0.5773, 0.25, 0.1629], ["P", "2e", 0.7036, 0.25, 0.6669]], "relaxed_in": "r²SCAN+rVV10", "starting_structure": "a measured one from the Crystallography Open Database"}, "values": {"net_doping_per_cm3": [1e+18, 1e+19, 1e+20, 1e+21], "seebeck_coefficient_microvolt_per_K": {"300 K": [470, 274, 104, 27], "600 K": [559, 362, 176, 49], "900 K": [544, 415, 224, 69]}, "seebeck_coefficient_with_scattering_by_density_of_states_microvolt_per_K": {"300 K": [437, 241, 73, 3], "600 K": [510, 313, 125, 8], "900 K": [418, 356, 165, 18]}, "seebeck_coefficient_by_axis_microvolt_per_K": {"best conducting": {"300 K": [465, 269, 104, 22], "600 K": [559, 362, 180, 43], "900 K": [589, 417, 226, 61]}, "second": {"300 K": [474, 278, 106, 33], "600 K": [560, 363, 176, 60], "900 K": [465, 416, 227, 85]}, "third": {"300 K": [476, 280, 101, 28], "600 K": [557, 359, 168, 42], "900 K": [586, 406, 213, 58]}}, "conductivity_over_relaxation_time_1e18_per_ohm_m_s": {"300 K": [0.043, 0.43, 4.2, 31], "600 K": [0.041, 0.41, 4.0, 29], "900 K": [0.041, 0.38, 3.7, 27]}, "conductivity_over_relaxation_time_by_axis_1e18_per_ohm_m_s": {"best conducting": {"300 K": [0.063, 0.62, 5.9, 45], "600 K": [0.058, 0.58, 5.7, 43], "900 K": [0.057, 0.54, 5.3, 39]}, "second": {"300 K": [0.043, 0.43, 4.3, 31], "600 K": [0.042, 0.42, 4.1, 31], "900 K": [0.045, 0.39, 3.8, 29]}, "third": {"300 K": [0.023, 0.23, 2.3, 15], "600 K": [0.022, 0.22, 2.1, 14], "900 K": [0.021, 0.2, 1.9, 12]}}, "undoped_seebeck_coefficient_microvolt_per_K": {"600 K": -331, "900 K": -206}, "undoped_seebeck_coefficient_with_scattering_by_density_of_states_microvolt_per_K": {"600 K": -590, "900 K": -399}, "undoped_seebeck_coefficient_by_axis_microvolt_per_K": {"best conducting": {"600 K": -625, "900 K": -444}, "second": {"600 K": -14, "900 K": 143}, "third": {"600 K": 752, "900 K": 523}}, "undoped_conductivity_over_relaxation_time_1e18_per_ohm_m_s": {"600 K": 0.00049, "900 K": 0.018}, "undoped_conductivity_over_relaxation_time_by_axis_1e18_per_ohm_m_s": {"best conducting": {"600 K": 0.0009, "900 K": 0.035}, "second": {"600 K": 0.00044, "900 K": 0.015}, "third": {"600 K": 0.00011, "900 K": 0.0041}}, "undoped_carriers_of_each_sign_per_cm3": {"600 K": 3700000000000000.0, "900 K": 1.6e+17}, "fermi_level_below_the_valence_band_top_eV": {"300 K": [-0.08, -0.02, 0.08, 0.36], "600 K": [-0.21, -0.09, 0.06, 0.35], "900 K": [-0.37, -0.19, 0.01, 0.33]}, "conductivity_mass_in_electron_masses": {"300 K": [0.66, 0.66, 0.68, 0.92], "600 K": [0.69, 0.69, 0.71, 0.97], "900 K": [0.74, 0.75, 0.77, 1.1]}, "seebeck_mass_in_electron_masses": {"300 K": [0.83, 0.83, 0.82, 0.89], "600 K": [0.83, 0.83, 0.84, 0.82], "900 K": [0.84, 0.84, 0.85, 0.79]}, "highest_power_factor_over_relaxation_time_1e10_W_per_m_K2_s": {"300 K": 4.7, "600 K": 13, "900 K": 21}, "doping_at_that_power_factor_per_cm3": {"300 K": 6e+19, "600 K": 2e+20, "900 K": 3e+20}, "seebeck_coefficient_at_that_power_factor_microvolt_per_K": {"300 K": 133, "600 K": 132, "900 K": 153}, "gap_of_these_bands_eV": 0.96}, "ground_state": {"method": "r²SCAN+rVV10", "program": "dft", "energy_above_hull_meV_per_atom": 0, "magnetic_order": "none"}, "notes_on_the_results": {"notes": ["The bands are r²SCAN's, corrected by a fit to HSE06's own levels at 35 k-points. Near the edges the fit misses a point that is left out of it by about 3 meV, on average.", "The bands have a gap of 0.96 eV, against a gap of 0.71 eV in r²SCAN with spin–orbit coupling. HSE06 was made self-consistent on a thin k-mesh, which can widen a narrow gap by about 0.05 eV.", "The sums count the calculated bands' states within 1.2 eV of the band edges, with BoltzTraP2's limit on the Fermi function's argument (fd._FD_XMAX) set to 60. For the second set, our script finds the mean squared velocity at each energy in bins of 0.005 meV, on up to eight randomly shifted k-meshes.", "BoltzTraP2 interpolated the bands from 894 k-points that symmetry leaves distinct, and misses further points near the edges by about 1 meV. The crystal's lattice planes lie up to 13.0 Å apart, so each k-point near a band edge was put on a line of 16 across the zone, at right angles to those planes. As a check, the sums were repeated with lines of half as many, and with a Fourier series that is smoother from one line to the next, each time with other random shifts. That changes the given tables of Seebeck coefficients and conductivities by 2% or less, with a coefficient's size taken as at least 86 μV/K and at most 500.", "The undoped crystal's own electrons and holes change the coefficient by 10 μV/K or more up to 10¹⁸ per cm³ at 900 K, and the second set's often at heavier doping and lower temperature too. Those values hang on the gap, and on giving electrons and holes the same relaxation time.", "The undoped values hang on the gap, and the coefficient above all on the assumption that electrons and holes have the same relaxation time. At 600 K they hold only for a perfect crystal, since a real one's defects can outnumber so few carriers. At 300 K so few carriers cross the gap that they aren't given.", "The remaining notes are on the crystal's structure and ground state.", "Learned potentials relaxed some other structures of this formula and put them higher, and DFT didn't calculate them, so one may still be lower.", "At its size, the gap in r²SCAN+rVV10 is typically 20 to 40% too narrow, by our tests, and can be under half the real one."]}, "run_times": {"this_property": ["r²SCAN single point (20 atoms, 20 k-points): 11 s on 4 vCPUs (AMD EPYC).", "r²SCAN single point (20 atoms, 72 k-points): 12 s on 16 vCPUs (AMD EPYC).", "r²SCAN single point with band energies, 3 runs (20 atoms, 48 k-points): from 9 s (bands at 17 k-points) to 27 s (bands at 99 k-points) on 16 vCPUs (AMD EPYC), summing to 45 s.", "r²SCAN+SOC single point with band energies, 8 runs (20 atoms, 36 k-points): from 23 s (bands at 5 k-points) to 85 s (bands at 71 k-points) on 16 vCPUs (AMD EPYC), summing to 7.8 min.", "Gaussian-process model of a hybrid's correction to the bands, 3 runs: 2 s each on 4 vCPUs (Intel Xeon), summing to 6 s.", "HSE06+SOC single point with band energies, 3 runs (20 atoms, 8 k-points, light settings): from 1.7 min (bands at 9 k-points) to 2.5 min (bands at 12 k-points) on 32 vCPUs (AMD EPYC), summing to 6.5 min.", "r²SCAN+SOC single point with band energies, 7 runs (20 atoms, 36 k-points): from 88 s to 9.1 min (both of those: bands at 77 k-points) on 16 vCPUs (Intel Xeon), summing to 25 min.", "BoltzTraP2, band interpolation and Boltzmann transport, 3 runs (20 atoms, 13 bands): from 32 s (534 irreducible k-points) to 39 s (894 irreducible k-points) on 4 vCPUs (AMD EPYC), summing to 1.8 min.", "Together these used 13 vCPU-hours."]}}